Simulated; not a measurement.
{"formula": "Hf3RhIrCuAl3", "space_group": "P-6", "property": "optical response and colour of a metal", "method": {"name": "r²SCAN", "program": "dft", "known_error": "In our tests on 21 metals, its reflectance near 633 nm missed the measured one by 4 percentage points in the median, but by 19 to 28 in copper, TiN and AuAl₂, and in an earlier test by 38 in VN."}, "notes": ["The spectrum is that of independent particles, without local fields or spin–orbit coupling. The free electrons' damping isn't calculated, but taken as 0.1 eV. The transitions between bands are smeared by 0.1 eV, and their lifetimes, which would smooth peaks and dips, are left out.", "A reflectance is a flat surface's at normal incidence, and the colour is that of its mirror reflection in daylight. They and ε are means over polarisations. The film is free-standing and has that mean ε, and the sunlight is AM1.5G. The sphere is far smaller than the wavelength, and a value for a range is a mean over photon energy.", "The lowest plasmon is taken as the first energy at which ε₁ rises through zero with an ε₂ under 2, or under 5 if that zero is sharp. The strongest peak of energy loss can lie far higher. Over 8 eV ε₁ often grazes zero, so the plasmon can be many eV wide, and another zero could have counted. Its energy hasn't been tested against measurement."], "caution": "Some of these results are doubtful; see the notes after them.", "values": {"unscreened_plasma_energy_of_free_electrons_eV": 3.42, "least_unscreened_plasma_energy_over_polarisations_eV": 1.39, "polarisation_of_plasmon_and_onset": "along c", "lowest_plasmon_eV": 17.29, "interband_onset_eV": null, "reflectance_percent": {"450 nm": 53, "550 nm": 54, "633 nm": 58, "650 nm": 59}, "permittivity_at_633_nm": {"ε1": -1.3, "ε2": 25}, "interband_ε2": {"0.5 eV": 10, "0.75 eV": 20, "1 eV": 40, "1.25 eV": 45, "1.5 eV": 33, "2 eV": 23, "3 eV": 16, "5 eV": 11}, "plasmonic_quality_−ε1/ε2_at_633_nm": 0.05, "colour_CIELAB": {"L*": 79, "a*": 2, "b*": 1, "C*": 2}, "sunlight_absorbed_by_an_opaque_piece_percent": 41, "daylight_through_a_10_nm_film_percent": 20, "width_of_hyperbolic_range_eV": 0.41, "absorption_of_a_small_sphere_in_water_um2_per_um3": {"400 to 700 nm": 13, "700 to 1350 nm": 3.5}, "mean_interband_ε2_from_800_to_2500_nm": 32}, "structure": {"cell": {"a": 7.181, "c": 3.351}, "sites": [["Hf", "3j", 0.0672, 0.3332, 0], ["Rh", "1b", 0, 0, 0.5], ["Ir", "1d", "1/3", "2/3", 0.5], ["Cu", "1e", "2/3", "1/3", 0], ["Al", "3k", 0.41, 0.3327, 0.5]], "relaxed_in": "r²SCAN", "starting_structure": "a calculated one from the Open Quantum Materials Database"}, "ground_state": {"method": "r²SCAN", "program": "dft", "energy_above_hull_meV_per_atom": 8, "magnetic_order": "none"}, "notes_on_the_results": {"notes": ["The free electrons' plasma energy is 3.42 eV (1.4 across c and 5.6 along c). The plasmon is given for light polarised along c, where the crystal conducts best. That polarisation's ε₁ first rises through zero at 0.86 eV, but with an ε₂ of 22 that is too damped to count as a plasmon. The lowest zero that is sharp, or has little loss, is the plasmon at 17.29 eV.", "Up to 8 eV, the mean ε₂ of the transitions between bands has a local peak of 50 at 1.2 eV. For light polarised along c, the ε₂ of the transitions between bands is already over 1 at 0.3 eV, the lowest energy that is looked at, so no onset is given. A clear window, in which it stays under 1 just above the plasmon, is looked for only where the plasmon lies under 5 eV.", "At 633 nm, depending on the polarisation, it reflects 59% across c and 56% along c, a contrast of 3 points.", "The absorption of a small sphere of it in water has no strong, clear peak between 0.5 and 5 eV, but rises to 49 μm² per μm³ by 5 eV. The sphere's plasmon needs ε₁ near −3.5 and a small ε₂.", "From 0.32 eV to 0.73 eV the crystal is hyperbolic: ε₁ is negative for one polarisation and positive for another, and in both larger in size than ε₂. The loss matters least at 0.43 eV, where ε is 33 + 12i across c and −127 + 49i along c. Its lower end is set by the positive ε₁, and just beyond it ε is 20 + 21i across c. Its upper end is set by the negative ε₁, and just beyond it ε is −19 + 19i along c.", "Its free electrons move almost only along one direction. Such a metal often opens a gap by a Peierls distortion, which needs a larger cell or less symmetry than the relaxation allows."]}, "run_times": {"this_property": ["r²SCAN single point with independent-particle optics (9 atoms, 468 k-points, 142 bands, k·p interpolation between the k-points): 1.9 min on 4 vCPUs (AMD EPYC)."]}}